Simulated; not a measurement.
{"formula": "HfTa6Sn6", "space_group": "P6/mmm", "property": "orbital make-up of the electronic states", "method": {"name": "r²SCAN, with Löwdin's projections of the states", "program": "our DFT code", "known_error": "In our tests on 61 crystals, our DFT code and VASP agreed within 0.05 eV on a centre and 1 point on a share nine times in ten, but another choice of orbitals often changes a share by 10 to 60% of itself, and typically moves a centre by 0.1 eV, or by 0.3 for an early metal's d and 0.7 for a metal's p."}, "notes": ["Our DFT code projects the states on free atoms' orbitals, made orthogonal by Löwdin's method, and our own script averages over energy, so counts and shares are approximate.", "A shell's centre is the mean energy of the middle 80% of its filled states, over all its element's atoms, and its marks are the means around their 10% and 90% points. Its count includes its share of the bonds, so a formally empty shell has one too.", "Energies are from the Fermi level, and states are counted down to −17 eV. A shell may have gaps between its marks, so its centre is a mean and needn't be a level. Weight in a distant band can pull a mark far out, and the centre too.", "Densities of states are of both spins, and are converged to about 5%, except beside narrow peaks and in dips. Those at the Fermi level are averaged over about 0.1 eV, so beside a steep edge they take in its tail.", "The rest of the states lies in shells that aren't named, such as most elements' outer s, or in no orbital, as between the atoms. Most metals' empty p shells aren't projected on, so their neighbours' counts and shares take in part of that weight.", "These states are calculated without spin–orbit coupling, which would split Hf 5d, Sn 5p and Ta 5d.", "The remaining notes are on the crystal's structure and ground state.", "r²SCAN puts grey tin, the reference for Sn, about 0.1 eV per atom too far below white tin, the metal (against the real difference in Mehl et al., arXiv:2010.07168). So a metal's formation energy can be about 0.1 eV too high for each Sn atom, as our fit to measured intermetallics also finds, with a wide scatter. That changes its energy above the hull only where elemental Sn is a competing phase."], "values": {"filled_shells": {"Hf 5d": {"electrons_per_atom": 3.0, "centre_eV": -2.24, "lower_mark_eV": -6.4, "upper_mark_eV": -0.8}, "Ta 5d": {"electrons_per_atom": 4.2, "centre_eV": -2.59, "lower_mark_eV": -5.9, "upper_mark_eV": -0.9}, "Sn 5s": {"electrons_per_atom": 1.3, "centre_eV": -8.28, "lower_mark_eV": -10.3, "upper_mark_eV": -4.2}, "Sn 5p": {"electrons_per_atom": 2.8, "centre_eV": -3.54, "lower_mark_eV": -7.0, "upper_mark_eV": -1.5}}, "states_at_the_fermi_level_per_eV_per_atom": 0.39, "mean_states_per_eV_per_atom_in_ranges_from_the_fermi_level": {"−1.5 to 0 eV": 0.46, "−0.3 to 0 eV": 0.23, "0 to 0.3 eV": 0.53, "0 to 1.5 eV": 0.61}, "shares_at_the_fermi_level_percent": {"Ta 5d": 73, "Sn 5p": 10, "Hf 5d": 9, "Sn 5s": 1, "the rest": 7}, "states_at_the_fermi_level_per_eV_per_atom_of_its_element": {"Hf 5d": 0.47, "Ta 5d": 0.62, "Sn 5s": 0.01, "Sn 5p": 0.085}}, "structure": {"cell": {"a": 5.703, "c": 9.556}, "sites": [["Hf", "1a", 0, 0, 0], ["Ta", "6i", 0.5, 0, 0.2477], ["Sn", "2c", "1/3", "2/3", 0], ["Sn", "2d", "1/3", "2/3", 0.5], ["Sn", "2e", 0, 0, 0.3231]], "relaxed_in": "r²SCAN", "starting_structure": "a guess, made by putting other elements into another crystal's structure, and relaxing or resizing it with learned potentials"}, "ground_state": {"method": "r²SCAN", "program": "our DFT code", "energy_above_hull_meV_per_atom": 1, "magnetic_order": "none"}, "notes_on_the_results": {"notes": ["Within 1.5 eV of the Fermi level the density of states, per eV and atom and averaged over about 0.1 eV, is highest (1.02) at the lower end of that range. Within 1.5 eV of the Fermi level it is lowest (0.16) at −0.35 eV.", "The remaining notes are on the crystal's structure and ground state.", "Spin–orbit coupling takes the ground state's density of states at the Fermi level from 0.39 to 0.29 per eV per atom."]}, "run_times": {"this_property": ["Our DFT code, r²SCAN single point with density of states (13 atoms, 196 k-points, 1,183-point k-mesh for the density of states): 20 s on 16 vCPUs (AMD EPYC)."]}}